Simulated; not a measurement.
{"formula": "FeCo3Ir", "space_group": "C2/m", "property": "Mössbauer parameters", "of": {"nucleus": "193Ir"}, "method": {"name": "r²SCAN", "program": "dft", "known_error": "These runs use the DFT code's usual PAW data, as the ground state did."}, "notes": ["The hyperfine field rests on the calculated magnetic order, leaves out its orbital and dipolar parts, which can be as large, and isn't given as a value. It has hardly been tested at this nucleus, and may be several times off.", "Spin–orbit coupling is left out, which can move the gradients at and beside Ir. In our tests it moved some heavy elements' by next to nothing, and Bi's in Bi₂Se₃ by over half.", "The gradients are those of the magnetic state, whose order, uneven filling of the orbitals or slight distortion can give a site a gradient or an asymmetry that the structure's symmetry forbids.", "Where the asymmetry is near 1, the signs and Vzz's axis say little.", "The remaining notes are on the crystal's structure and ground state.", "r²SCAN puts the magnetic metals Cr, Fe and Co too low in energy beside many of their compounds, so one that has been made can seem unstable, most of all where that element is among its competing phases.", "The magnetic orders were compared without spin–orbit coupling, which is strong on Ir, and can change which is lowest.", "r²SCAN can give a metal moments that are too large, or that the real one lacks, and can choose the wrong order."], "values": {"sites": {"Ir": {"isomer_shift_mm_per_s": 0.83, "quadrupole_splitting_mm_per_s": 0.2, "Vzz_1e21_V_per_m2": 1.1, "asymmetry": 0.98, "contact_hyperfine_field_T": null}}}, "structure": {"cell": {"a": 8.066, "b": 3.641, "c": 8.159, "beta": 89.17}, "sites": [["Fe", "4i", 0.0454, 0, 0.349], ["Co", "4i", 0.1461, 0, 0.0464], ["Co", "4i", 0.3493, 0, 0.4497], ["Co", "4i", 0.4457, 0, 0.1423], ["Ir", "4i", 0.2545, 0, 0.752]], "relaxed_in": "r²SCAN", "starting_structure": "a calculated one from the Alexandria database"}, "ground_state": {"method": "r²SCAN", "program": "dft", "energy_above_hull_meV_per_atom": 93, "magnetic_order": "ferromagnetic"}, "notes_on_the_results": {"notes": ["The parameters are for atoms at rest. Velocities are for the γ ray of 73 keV. The splitting has the sign of eQVzz, for the ground level's tabulated quadrupole moment Q of +751 mb (Stone, IAEA, INDC(NDS)-0833, 2021).", "At Ir, a coarser mesh of k-points changes the quadrupole splitting by 0.01 mm/s.", "At Ir the asymmetry is so near 1 that the quadrupole splitting and Vzz have no sign.", "At Ir the calculation gives a contact hyperfine field of −111.1 T, counted as positive along the crystal's net spin moment.", "By Löwdin's projections in the DFT code, Ir's d orbitals hold 8.17 electrons, and dxy + dx²−y² − (dxz + dyz)/2 − dz² is +0.04, with z along the axis of Vzz. These counts move charge from anions to cations, so they compare only between sites with like neighbours, and to about 0.03 electron. A positive imbalance makes Vzz more positive, but uneven p orbitals, which aren't counted, often outweigh it.", "The isomer shift is against Ir metal, from the density at the nucleus by a straight line that is fitted to the measured shifts of 7 sites. So few sites make the known error itself unsure, and five of them are complex ions, which we calculated in salts of our own choice."]}, "run_times": {"this_property": ["r²SCAN single point with electric field gradients (10 atoms, 3,456 k-points, spin-polarised): 6.0 min on 16 vCPUs (Intel Xeon).", "r²SCAN single point with electric field gradients on a coarser k-mesh as a check (10 atoms, 1,536 k-points, spin-polarised): 2.4 min on 16 vCPUs (Intel Xeon).", "r²SCAN single point (10 atoms, 800 k-points, spin-polarised): 47 s on 16 vCPUs (AMD EPYC).", "Together these used 2.5 vCPU-hours."]}}